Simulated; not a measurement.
{"formula": "Sr2Cu", "space_group": "C2/m", "property": "electric field gradients and quadrupole couplings", "method": {"name": "r²SCAN", "program": "dft", "known_error": "In our tests on 74 crystals, 83 quadrupole couplings of various elements lay typically 10% from the measured ones, and within 25% four times in five, though small ones can be far off."}, "notes": ["The gradients are for atoms at rest. Vzz is the tensor's principal value of largest size. A coupling is the size of eQVzz/h, for the isotope's tabulated quadrupole moment Q (Stone, IAEA, INDC(NDS)-0833, 2021). A site's number counts its element's sites in the structure's order."], "caution": "Some of these results are doubtful; see the notes after them.", "structure": {"cell": {"a": 14.363, "b": 4.249, "c": 9.619, "beta": 129.58}, "sites": [["Sr", "4i", 0.0763, 0, 0.3807], ["Sr", "4i", 0.3179, 0, 0.9074], ["Cu", "4i", 0.4019, 0, 0.3452]], "relaxed_in": "r²SCAN", "starting_structure": "a guess, made by putting other elements into a known structure and scaling its cell"}, "values": {"sites": {"Sr1": {"Vzz_1e21_V_per_m2": 2.9, "asymmetry": 0.02, "isotope": "87Sr", "quadrupole_coupling_size_MHz": 21.4, "highest_NQR_line_MHz": 3.57}, "Sr2": {"Vzz_1e21_V_per_m2": -1.46, "asymmetry": 0.67, "isotope": "87Sr", "quadrupole_coupling_size_MHz": 10.8, "highest_NQR_line_MHz": 1.72}, "Cu": {"Vzz_1e21_V_per_m2": -2.87, "asymmetry": 0.53, "Vzz_axis": "at 15° to its shortest bond (to Cu)", "isotope": "63Cu", "quadrupole_coupling_size_MHz": 15.3, "highest_NQR_line_MHz": 8.0}}}, "ground_state": {"method": "r²SCAN", "program": "dft", "energy_above_hull_meV_per_atom": 53, "magnetic_order": "none"}, "notes_on_the_results": {"notes": ["By Löwdin's projections, Cu's d orbitals hold 9.79 electrons, and dxy + dx²−y² − (dxz + dyz)/2 − dz² is +0.01, with z along the axis of Vzz. These counts move charge from anions to cations, so they compare only between sites with like neighbours, and to about 0.03 electron. A positive imbalance makes Vzz more positive, but uneven p orbitals, which aren't counted, often outweigh it.", "At Sr1 and Sr2, a coarser mesh of k-points may change the gradient by up to a quarter, or by 0.04 × 10²¹ V/m² where it is small.", "The remaining notes are on the crystal's structure and ground state.", "Another structure of this formula, one built by analogy with a form of Eu₂Cu, in space group Pnma, lies 39 meV per atom below the crystal.", "No moments are counted, by the atomic spheres and the net moment, but the run that gives the ground state's energy is spin-polarised, which the real crystal may not be. Its spin density's absolute value adds up to 0.18 μB per atom. Other results here may be for a state without spin."]}, "run_times": {"this_property": ["r²SCAN single point with electric field gradients, 2 runs (6 atoms): 23 s (882 k-points) and 39 s (1,944 k-points) on 16 vCPUs (Intel Xeon).", "r²SCAN single point (6 atoms, 432 k-points, spin-polarised): 80 s on 16 vCPUs (Intel Xeon).", "Together these used 38 vCPU-minutes."]}}